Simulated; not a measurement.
{"formula": "Sr2MgAsP", "space_group": "Cmc2_1", "property": "refractive index and optical absorption", "method": {"name": "r²SCAN+rVV10 by independent particles, moved to HSE06's gap, without excitons, local fields, phonons or spin–orbit coupling", "program": "dft", "known_error": "In our tests on 54 crystals with direct gaps over 1.2 eV, it missed the refractive index measured below the gap by 3% on average, while Abbe numbers were about a quarter too high, and absorption near the edge was often only half the measured."}, "notes": ["The onsets share the error of HSE06's gap. In our tests on 150 semiconductors to which it gave 1 to 4 eV, HSE06 missed the measured gap by 0.3 eV on average, and was up to about 1 eV too narrow in ionic ones.", "Coordinates of k are in the reciprocal axes of the conventional cell.", "The remaining notes are on the crystal's structure and ground state.", "The gap in r²SCAN+rVV10 is typically 20 to 30% too narrow, by our tests."], "structure": {"cell": {"a": 4.393, "b": 16.677, "c": 7.501}, "sites": [["Sr", "4a", 0, 0.0354, 0], ["Sr", "4a", 0, 0.2008, 0.3241], ["Mg", "4a", 0, 0.4062, 0.1461], ["As", "4a", 0, 0.1717, 0.7322], ["P", "4a", 0, 0.4426, 0.7973]], "relaxed_in": "r²SCAN+rVV10", "starting_structure": "a calculated one from the Open Quantum Materials Database"}, "values": {"refractive_index_at_long_wavelengths": 2.69, "electronic_permittivity": 7.23, "refractive_index_at_589_nm": 3.11, "refractive_index_at_589_nm_by_polarisation": {"along a": 3.13, "along b": 3.06, "along c": 3.14}, "birefringence_at_long_wavelengths": 0.02, "birefringence_at_589_nm": 0.079, "abbe_number": null, "onset_of_direct_absorption_at_1_per_μm_eV": 2.22, "onset_above_band_gap_eV": 0.26, "onset_of_direct_absorption_at_10_per_μm_eV": 2.76, "direct_absorption_at_589_nm_per_μm": 0, "efficiency_of_an_ideal_solar_cell_0.5_μm_thick_by_direct_absorption_percent": 15.4}, "ground_state": {"method": "r²SCAN+rVV10", "program": "dft", "energy_above_hull_meV_per_atom": 10, "magnetic_order": "none"}, "notes_on_the_results": {"notes": ["Every transition is moved up by 0.28 eV, which makes the least direct gap 2.19 eV, as in HSE06. The band gap in HSE06 is 1.96 eV, and without phonons nothing is absorbed between the two.", "The transition across r²SCAN+rVV10's least direct gap, at a point near k = (0.01, 0.69, 0.01), is weak: its Kane energy 2|p|²/m is 0.30 eV, as a mean over polarisations (0.74 along a, 0.01 along b and 0.14 along c). The first transition at that point whose mean Kane energy is 1 eV or more lies 0.52 eV higher.", "Some polarisation reaches 1 per μm at 2.19 eV, and at 2.29 eV all of them do, a spread of 0.10 eV. By axis, it is first reached at 2.19 eV along a, 2.29 eV along b and 2.22 eV along c.", "Up to 9 eV, the mean ε₂, smoothed by 0.1 eV, has a peak of 12 at 4.5 eV.", "The mean index rises by 0.4262 from 656 to 486 nm, for an Abbe number of 5.0, which doesn't count, since the crystal absorbs at or near those wavelengths.", "Sunlight (AM1.5G) offers 15.5 mA/cm² above the band gap of 1.96 eV, of which a film 500 nm thick on a mirror, with no reflection at its front, absorbs 10.2 by direct transitions. With only the radiative loss of a perfect absorber with that gap, a film's efficiency would be 15.4%.", "The remaining notes are on the crystal's structure and ground state.", "The crystal lies 10 meV per atom above another structure of this formula, one from OQMD in space group Cmc2_1 too but with its atoms arranged differently."]}, "run_times": {"this_property": ["HSE06 single point with band energies (10 atoms, 48 k-points, bands at 1 k-point): 15 s on 16 vCPUs (AMD EPYC).", "r²SCAN+rVV10 single point with independent-particle optics (10 atoms, 60 k-points, 30-point k-mesh for the optics, 120 bands, k·p interpolation between the k-points): 51 s on 4 vCPUs (AMD EPYC).", "r²SCAN+rVV10 single point with independent-particle optics (10 atoms, 60 k-points, 1 k-point for the optics, 39 empty bands): 33 s on 4 vCPUs (AMD EPYC).", "Together these used 9.6 vCPU-minutes."]}}